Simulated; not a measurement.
{"formula": "RbTlCoI4", "space_group": "P2_1/m", "property": "relaxed structure and formation energy", "method": {"name": "r²SCAN+U+rVV10 (U = 2.3 eV on Co)", "program": "our DFT code", "known_error": "On oxides and halides with a U in our tests, it missed measured formation enthalpies by 0.03 eV per atom and volumes by 2% on average. Its competing phases and elements may have used any of our builds. Put on one zero, their energies agreed within 0.13 meV per atom in nine of ten, but about one magnetic run in fifty ended in another state."}, "notes": ["A learned potential took the relaxation's first steps, and DFT finished it. No distortion of lower symmetry was looked for, except any that an order of spins or orbitals brings, so the crystal may be unstable against one.", "The values with spin–orbit coupling rest on a further run, with no atom moved and the spins started along c. All the others leave it out. In our tests on six compounds, our DFT code and VASP differed by 0.01 eV per atom on average in the coupling's effect on the formation energy.", "The hull is built from a list of measured and predicted phases of these elements, in the same method. Most of those were relaxed by a learned potential and then loosely by DFT, which in a few left the potential's cell as it was.", "The energies of the metals with a U, and of O₂, F₂ and Cl₂, each have a shift that is fitted to measured formation enthalpies.", "A label such as I1 counts that element's sites, in the structure's order.", "The formation energy is relative to bcc Rb, hcp Tl, Co's fitted energy and solid I₂.", "Our list of phases has no other structure of this formula, so none was compared.", "Its gap is called direct or indirect in the zone of the magnetic cell, which is twice as large as the crystal's primitive cell and folds its bands.", "In our tests on five chlorides and bromides, the gap in r²SCAN with a U was up to 1.5 eV too narrow.", "With spin–orbit coupling a gap in r²SCAN+U+rVV10 is usually too narrow, so it needn't be nearer the real one than the gap without.", "r²SCAN+U+rVV10 can choose the wrong magnetic order, or give one to a crystal that really has none."], "caution": "Some of these results are doubtful; see the notes after them.", "values": {"formation_energy_eV_per_atom": -0.825, "energy_above_hull_meV_per_atom": 7, "band_gap_eV": 2.44, "gap_is_direct": true, "least_direct_gap_eV": 2.44, "density_g_per_cm3": 5.06, "volume_Å3_per_atom": 40.19, "magnetic_order": "antiferromagnetic", "kind_of_order_is_decided_in_this_method": true, "net_moment_μB_per_formula_unit": 0.0, "formation_energy_with_spin_orbit_eV_per_atom": -0.787, "band_gap_with_spin_orbit_eV": 2.24, "dimensions_of_bonding": 3, "is_polar": false, "nearest_neighbours_Å": {"Co–I": 2.59, "Tl–I": 3.52, "Rb–I": 3.56}, "neighbours": {"Rb": "9 I at 3.56 to 4.15 Å and 1 Co at 4.04 Å", "Tl": "8 I at 3.52 to 4.11 Å", "Co": "4 I (1 at 2.59, 2 at 2.60 and 1 at 2.62 Å) [CoI₄ tetrahedron, angles 102 to 117°]", "I1": "1 Co at 2.59 Å, 3 Tl (1 at 3.52 and 2 at 4.11 Å) and 1 Rb at 3.56 Å", "I2": "1 Co at 2.62 Å, 1 Tl at 3.67 Å and 4 Rb (1 at 3.69, 1 at 4.14 and 2 at 4.15 Å)", "I3": "1 Co at 2.60 Å, 2 Tl at 3.54 Å and 2 Rb at 3.67 and 3.76 Å"}, "lowest_mixture_of_other_formulas": [{"formula": "Rb2CoI4", "space_group": "P2_1/m", "share_of_atoms": 0.5, "formation_energy_eV_per_atom": -1.127, "structure_is_from": "the Materials Project"}, {"formula": "Tl2CoI4", "space_group": "P2_1", "share_of_atoms": 0.5, "formation_energy_eV_per_atom": -0.536, "structure_is_from": "our own calculations"}], "energy_above_that_mixture_meV_per_atom": 7}, "structure": {"cell": {"a": 7.593, "b": 7.928, "c": 9.898, "beta": 109.23}, "sites": [["Rb", "2e", 0.2015, 0.25, 0.0402], ["Tl", "2e", 0.2754, 0.25, 0.5788], ["Co", "2e", 0.7901, 0.25, 0.2159], ["I", "2e", 0.575, 0.25, 0.3723], ["I", "2e", 0.6273, 0.25, 0.9375], ["I", "4f", 0.0185, -0.0047, 0.2863]], "relaxed_in": "r²SCAN+U+rVV10 (U = 2.3 eV on Co)", "before_relaxation": {"source": "a calculated one from the Alexandria database", "space_group": "P2_1/m", "cell": {"a": 7.853, "b": 8.116, "c": 10.117, "beta": 107.71}, "sites": [["Rb", "2e", 0.2141, 0.25, 0.043], ["Tl", "2e", 0.2595, 0.25, 0.5604], ["Co", "2e", 0.7902, 0.25, 0.2154], ["I", "2e", 0.5807, 0.25, 0.3678], ["I", "2e", 0.6415, 0.25, 0.9503], ["I", "4f", 0.0039, 0.0003, 0.2826]]}}, "notes_on_the_results": {"notes": ["Through its 8 I, Tl shares edges with 4 Tl and 3 Co, and corners with 2 Tl and 2 Co. Through its 4 I, Co shares edges with 3 Tl, and corners with 2 Tl. That count leaves out Rb.", "Occupations of the d shells' natural orbitals, out of 1 for each spin, with U = 2.3 eV on Co: Co, majority 1.00 × 5 and minority 0.99 × 2, 0.15, 0.13 × 2.", "The electrons with a U may settle in several states, and this is the lowest that a search found in this cell.", "Its band edges weren't searched for again with spin–orbit coupling, so its gap with that may be too wide."]}, "run_times": {"relaxation_and_ground_state": ["The learned potential PET-OMat, first guess at the structure, which DFT may not use (14 atoms): 8 s on 4 vCPUs (Intel Xeon).", "Our DFT code, r²SCAN+U+rVV10 single point, 12 runs (spin-polarised): from 8 s to 48 s (both of those: 28 atoms, 9 k-points, light settings) on 16 vCPUs, summing to 3.6 min.", "Our DFT code, r²SCAN+U+rVV10 single point, 6 runs (14 atoms, 18 k-points, light settings): from 17 s to 48 s (spin-polarised) on 4 vCPUs (Intel Xeon), summing to 3.2 min.", "Our DFT code, r²SCAN+U+rVV10 search for the lowest filling of the orbitals (14 atoms, 6 k-points, spin-polarised, light settings): 4.5 min on 4 vCPUs (Intel Xeon).", "Our DFT code, r²SCAN+U+rVV10 search for the lowest filling of the orbitals (28 atoms, 3 k-points, spin-polarised, light settings): 45 s on 16 vCPUs (Intel Xeon).", "Our DFT code, r²SCAN+U+rVV10 relaxation, 5 runs (spin-polarised): from 24 s to 2.5 min (both of those: 14 atoms, 72 k-points, 2 steps) on 16 vCPUs, summing to 4.9 min.", "Our DFT code, r²SCAN+U+rVV10 single point with band energies, 4 runs (28 atoms, spin-polarised): from 48 s (9 k-points, bands at 14 k-points) to 1.7 min (36 k-points, bands at 47 k-points) on 16 vCPUs (Intel Xeon), summing to 5.2 min.", "Our DFT code, r²SCAN+U+rVV10+SOC single point with band energies (28 atoms, 9 k-points, bands at 14 k-points): 2.4 min on 16 vCPUs (Intel Xeon).", "Together these used 5.0 vCPU-hours."]}}